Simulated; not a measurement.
{"formula": "NaSbS2", "space_group": "C2/c", "property": "relaxed structure and ground state", "method": {"name": "r²SCAN", "program": "dft", "spin_orbit_shift_from": {"band gap": "r²SCAN+SOC", "formation energy": "r²SCAN+SOC"}, "in_general": "The crystal is relaxed with density functional theory in a plane-wave PAW code, using r²SCAN, a meta-GGA functional, with spin. DFT starts from a learned potential's guess (PET-MAD or PET-OMat) where that lies near the starting structure, and from the starting structure too where the guess goes far. A few collinear magnetic orders are tried wherever a moment survives, and the relaxation keeps the starting symmetry unless such an order lowers it. All this is at 0 K, for perfectly ordered crystals, without zero-point energy, spin–orbit coupling, a Hubbard U or long-range dispersion forces.", "caveats": ["It was published in P-1, but has C2/c within 0.1 Å."]}, "structure": {"cell": {"a": 8.285, "b": 8.328, "c": 6.863, "beta": 124.58}, "sites": [["Na", "4e", 0, 0.1343, 0.25], ["Sb", "4e", 0, 0.6015, 0.25], ["S", "8f", 0.2213, 0.4114, 0.2407]], "relaxed_in": "r²SCAN", "starting_structure": "a measured one from the Crystallography Open Database", "before_relaxation": {"space_group": "P-1", "cell": {"a": 5.825, "b": 5.828, "c": 6.833, "alpha": 113.46, "beta": 113.48, "gamma": 90.07}, "sites": [["Na", "2i", 0.1338, 0.3684, 0.2495], ["Sb", "2i", 0.3972, 0.1027, 0.75], ["S", "2i", 0.1907, 0.8681, 0.2594], ["S", "2i", 0.3681, 0.6909, 0.7601]]}}, "values": {"volume_Å3_per_atom": 24.36, "density_g_per_cm3": 3.56, "formation_energy_eV_per_atom": -0.808, "cohesive_energy_eV_per_atom": 3.19, "band_gap_eV": 1.2, "least_direct_gap_eV": 1.25, "formation_energy_with_spin_orbit_eV_per_atom": -0.802, "band_gap_with_spin_orbit_eV": 1.15, "magnetic_order": "none"}, "measured": ["Measured at an unlisted temperature, in space group P-1: a = 5.825 Å, b = 5.828 Å, c = 6.833 Å, α = 113.46°, β = 113.48° and γ = 90.07° (Zhurnal Strukturnoi Khimii 20, 148, 1979; COD 1530128). The relaxed volume is 1.7% larger. The relaxed crystal is more symmetric than the measured one: its cell's shape differs by strains of up to 0.5%, and its atoms are displaced by up to 0.02 Å."], "notes_on_the_results": {"notes": ["Relaxed NaSbS₂: space group C2/c, 8 atoms in the primitive cell, 24.36 Å³ per atom, 3.56 g/cm³", "The crystal began in space group P-1 with 8 atoms in the primitive cell, and ended within 0.03 Å of this higher symmetry.", "Neighbours: Na has 6 S (2 at 2.92, 2 at 2.93 and 2 at 2.97 Å) [NaS₆ octahedron, angles 78 to 102°]. Sb has 4 S (2 at 2.45 and 2 at 2.78 Å, the nearest two 100° apart) [SbS₄, with angles of 86, 91, 100 and 176°]. S has 2 Sb at 2.45 and 2.78 Å and 3 Na (1 at 2.92, 1 at 2.93 and 1 at 2.97 Å). The shortest Sb–Sb distance is 3.83 Å and Na–Sb 3.89 Å.", "Formation energy: −0.808 eV per atom, from bcc Na (space group Im-3m), rhombohedral Sb (space group R-3m) and orthorhombic S₈ (space group Fddd).", "Magnetism: no moments survive from a start with parallel spins.", "Band gap (r²SCAN): 1.20 eV, indirect, from the zone-boundary point k = (0, 1, 0) to a point near k = (0.95, 0, −0.56). The least direct gap is 1.25 eV, at the zone-boundary point k = (0, 1, 0). Here k is in the reciprocal axes of the conventional cell.", "Band gap in r²SCAN, with spin–orbit coupling: 1.15 eV, against 1.20 eV without it. With it the gap is direct, or nearly so.", "In r²SCAN the coupling raises the formation energy by 0.006 eV per atom, to −0.802."]}, "run_times": {"this_calculation": ["r²SCAN single point, 2 runs (8 atoms): 5 s (36 k-points) and 23 s (4×4×4 k-mesh, spin-polarised) on 4 vCPUs (Intel Xeon).", "r²SCAN relaxation, 2 runs (8 atoms, 9 steps): 11 s (4×4×4 k-mesh) and 2.1 min (240 k-points) on 4 vCPUs (AMD EPYC).", "r²SCAN single point with band energies, 5 runs (8 atoms, 4×4×4 k-mesh): from 7 s (bands at 52 k-points) to 19 s (bands at 198 k-points) on 4 vCPUs, summing to 64 s.", "r²SCAN+SOC single point with band energies (8 atoms, 36 k-points, bands at 13 k-points): 12 s on 4 vCPUs (Intel Xeon 6975P-C).", "Together these used 16 vCPU-minutes."]}}